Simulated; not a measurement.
{"formula": "Pd3InSb8", "space_group": "R-3", "property": "Bader charges", "method": {"name": "r²SCAN+rVV10, with Bader's analysis of the density", "program": "our DFT code", "known_error": "In our tests on over 100 crystals, our DFT code's and VASP's mean charges of an element differed by 0.01 e in the median, and by about 0.3 e at most, in perchlorates, where our DFT code's match a calculation with all the electrons."}, "notes": ["Sites are numbered by element in the order of the structure's list, and are given only where an element's atoms differ by 0.05 e or more.", "A Bader charge is not an oxidation state: in a salt it's usually smaller, and in an alloy it also counts how the atoms share the space.", "Our own script averages the atoms' charges, and gives any maximum of the density on a bond between two like atoms of a non-metal or metalloid to those atoms.", "Electrons between the atoms, as in an electride, count as an atom's unless the density has a maximum there.", "The values leave out spin–orbit coupling."], "structure": {"cell": {"a": 9.364, "c": 11.553}, "sites": [["Pd", "9d", 0.5, 0, 0.5], ["In", "3b", 0, 0, 0.5], ["Sb", "6c", 0, 0, 0.1258], ["Sb", "18f", 0.0012, 0.2676, 0.6337]], "relaxed_in": "r²SCAN+rVV10", "starting_structure": "a calculated one, made by putting other elements into a structure from the Materials Project or the Crystallography Open Database and relaxing it with the learned potential PET-OMat"}, "values": {"mean_charges_e": {"Pd": -0.53, "In": 0.37, "Sb": 0.15}, "charges_of_unlike_sites_e": {"Sb1": 0.24, "Sb2": 0.12}, "mean_basin_volumes_Å3": {"Pd": 19.9, "In": 21.6, "Sb": 26.4}}, "ground_state": {"method": "r²SCAN+rVV10", "program": "our DFT code", "energy_above_hull_meV_per_atom": 57, "magnetic_order": "none"}, "run_times": {"this_property": ["Our DFT code, r²SCAN+rVV10 single point with Bader charges (12 atoms, 324 k-points): 17 s on 16 vCPUs (AMD EPYC)."]}}